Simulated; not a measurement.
{"property": "capture of carriers at a defect's level", "host": "monoclinic HfO₂", "formula": "HfO2", "space_group": "P2_1/c", "defect": "Pb on a site of Hf", "symbol": "Pb_Hf", "level": "(+1/0)", "series": ["Capture at the levels of Pb_Hf in monoclinic HfO₂", "Capture at the (+1/0) level of Pb_Hf in monoclinic HfO₂, alone and with a neighbouring defect", "Capture at the (+1/0) level of defects on a site of Hf in monoclinic HfO₂", "Capture at the (+1/0) level of Pb on a cation's site, in several hosts"], "method": "Every value is calculated by DFT, and not measured, in our plane-wave PAW DFT code. Each is under its method's name: the screened hybrid HSE06; DD-r²SCAN, which is r²SCAN with a share of 1/ε∞ = 0.22 of unscreened exact exchange; the middle-range hybrid HISS; or plain r²SCAN, whose gap is too narrow. The cell has 144 sites, on r²SCAN's lattice, with one mean-value k-point and smooth cutoffs centred on 510 eV (HSE06 and HISS) and 540 eV (DD-r²SCAN and r²SCAN). Each charge's start came from a search of many sites, shapes and spins in r²SCAN and HSE06. HSE06 relaxed those starts. To find two states that a downhill path joins, one charge's structure is then given the other charge and relaxed. Each method relaxed both states at those spins, and followed each along the line through the minima, with closed shells kept unpolarised. Lower electronic states were searched for at both minima's structures, and not at the other points. The points take a looser SCF tolerance than the default, which moved a test's energy by under 0.2 meV. Where the carrier leaves its orbital on the defect, the difference of the two curves is extended as a straight line. Levels have Kumagai and Oba's correction (Phys. Rev. B 89, 195205), and count from that method's own band edges. The ions beyond the cell are added, as a second vibration that a point charge displaces, to the relaxation energies, Huang–Rhys factors, light, barriers and cross-sections. Cross-sections follow Alkauskas, Yan and Van de Walle (Phys. Rev. B 90, 075202), on each method's anharmonic curves. All take HSE06's electron–phonon coupling with the bands within 26 meV of the edge, uncorrected for the cell's charge, and a point charge's Sommerfeld factor at HSE06's harmonic mean mass. That analysis is by our own code. There is no spin–orbit coupling, dispersion term, vibrational entropy or narrowing of the gap by vibrations.", "lab_check": {"result": "This kind missed most of the marks that were set before it was compared with measurements. Only its levels passed. The figures are HSE06's, mostly for Si, Ge and GaN, and no gate oxide or silicon nitride was checked.", "levels": "Passed in HSE06 and DD-r²SCAN, and missed in the other two. 55 of 57 were found, and missed by 0.13 eV on average (10% of the gap), and by up to 0.67. DD-r²SCAN's missed by 0.13, HISS's by 0.18 and r²SCAN's by 0.28. Differences within a host missed by 0.14 eV, which is 90% of their mean size, though those over 0.2 eV had the right sign in 93% of pairs. The only three in oxides (Ga₂O₃ and ZnO) were all about 0.4 eV too shallow (34 to 71% of their depth). HSE06's gaps of GaN and AlN are 8% too narrow, and the other hybrids' 5 to 16% too wide. Oxides' gaps may be further off.", "relaxation_energies": "Missed. 20 were too large by 0.17 eV on average (53% of the measured mean), as an offset and not a factor, and the other hybrids' were larger still. In GaN about 0.07 eV of that comes from how the measured ones are defined. Changes within a host were good to 28%, and those over 0.1 eV had the right sign in 96% of pairs. Ten phonon energies were 37% too low, largely as they leave out the ions beyond the cell.", "light": "Missed. All 16 energies were too low, by 0.45 eV on average (17%; DD-r²SCAN's missed by 12% and HISS's by 11%) and by up to 1.3 in ZnO, though changes over 0.2 eV within a host all had the right sign. Ten widths in GaN were within 11% on average, but their order was unreliable.", "cross_sections": "Missed badly. 30 of 44 got a value. The 16 that release under three times their relaxation energy were off by a median factor of 10, and by up to 10⁵. The other 14 were off by a median factor of about 6,000, and by up to 10¹⁰ or more, nearly all too low, as were all 7 at attractive centres.", "barriers": "Missed. The cross-sections' own had a value for only 11, which missed by 0.02 eV on average, or as much as their size. Of the 16 classical barriers on the curves, 8 were under 0.1 eV, and the rest were 0.12 to 2.3 eV. So a high barrier or a small cross-section here doesn't show that the real capture is slow."}, "known_error": "A random sample, of 69 levels of 25 defects, was repeated in HSE06 in a cell about twice as large, at one k-point. In gaps over 2 eV the levels moved by 0.3% of the gap on average, the relaxation energies by 1.5% of their mean and the barriers by 5% of theirs. In narrower gaps those were 1.3%, 7% and 27%, the last mostly in a few cases. Cross-sections typically moved under twofold, but at worst by over 10⁵ (in Ge). By the later, fuller set of those repeats, about one in nine distances between the minima, and one in seven Huang–Rhys factors, moved by 10% or more. Searching 26 crossings in all coordinates changed their barriers by about 20% of their mean, and lowered 5 by over 0.1 eV. In a small cell, VASP's HSE06 repeated 172 sums of the two relaxation energies to 0.3% of their mean in the wider gaps, and to 0.5% in the narrower. In one more it ended in another electronic state, and was 55% higher. A barrier that rests on an extended curve is rough. Searching 47 defects again, with three times the random moves, found a state that was over 0.1 eV lower at 5 of their 154 stable charges (3%), all in oxides.", "definitions": "Q is the mass-weighted distance along the straight line from the higher charge's minimum (x = 0) to the lower's (x = 1). A charge's relaxation energy is its energy at the other's structure above its own minimum. Its phonon energy is from the cell's curvature along Q about that minimum, and its Huang–Rhys factor counts the phonons in its relaxation. A barrier on the curves is the least classical energy at which the two states meet, with the carrier at its band's edge. Tunnelling or a crossing off the line can make a real activation energy far lower, and a repulsive centre's field adds to it. Marcus's is (released − λ)²/4λ, for the mean relaxation energy λ, where the two are within twofold. A capture is inverted if it releases more than the final charge's relaxation energy. Light's energies are vertical ones, between the level and that band's edge. They're given where they lie in the gap and both charges keep the carrier on the defect, and don't show that it glows. A width is at half height, for a Gaussian. It takes one vibration along the line for all those in the cell, and so is narrower than they would give wherever soft and stiff ones both take part. A cross-section is for direct capture by many phonons alone, into one final structure, and is the coefficient over √(3kT/m), with the density-of-states mass. It leaves out capture through excited or hydrogen-like states, other vibrations, Auger capture and light, so a real one can be far larger. The carrier is taken to be in its band, though many oxides trap holes by themselves. A host's atom between the sites, with an empty site beside it, has sometimes just swung aside by about 1 Å, with its bonds whole. A small v is a vacancy.", "notes_with_values_in_HSE06_unless_they_name_another_method": ["In this host HSE06 traps a hole with no defect, about 0.11 eV from its band's edge. So a defect binds one only by as much as its level is deeper than that.", "Some of these results are doubtful; see the notes after them."], "band_gap_eV": {"HSE06": 5.72, "DD-r²SCAN": 6.58, "HISS": 6.58, "r²SCAN": 4.59}, "level_above_valence_band_eV": {"HSE06": 0.2, "DD-r²SCAN": 0.67, "HISS": 0.7}, "distance_between_the_minima_u½Å": {"HSE06": 3.14, "DD-r²SCAN": 3.35, "HISS": 3.51}, "longest_move_of_an_atom_Å": {"HSE06": 0.14, "DD-r²SCAN": 0.15, "HISS": 0.15}, "part_of_each_relaxation_energy_from_ions_beyond_the_cell_eV": 0.28, "states": [{"charge": 1, "net_spin_μB": 1, "structure_in_HSE06": "One Pb lies on a 7-fold site of Hf, with 7 O at 2.09 to 2.37 Å.", "relaxation_is_a_rough_one_from_an_extended_curve_in": "HSE06, DD-r²SCAN and HISS", "relaxation_energy_eV": {"HSE06": 0.91, "DD-r²SCAN": 1.15, "HISS": 1.28}, "phonon_energy_meV": {"HSE06": 25, "DD-r²SCAN": 26, "HISS": 27}, "Huang_Rhys_factor": {"HSE06": 29.0, "DD-r²SCAN": 37.0, "HISS": 41.0}}, {"charge": 0, "net_spin_μB": 0, "structure_in_HSE06": "One Pb lies on a 7-fold site of Hf, with 7 O at 2.10 to 2.35 Å.", "relaxation_energy_eV": {"HSE06": 1.22, "DD-r²SCAN": 1.31, "HISS": 1.43}, "phonon_energy_meV": {"HSE06": 29, "DD-r²SCAN": 29, "HISS": 29}, "Huang_Rhys_factor": {"HSE06": 36.0, "DD-r²SCAN": 39.0, "HISS": 43.0}}], "electron_capture": {"reaction": "Pb_Hf(+1) + e⁻ → Pb_Hf(0)", "centre": "attractive", "energy_released_eV": {"HSE06": 5.52, "DD-r²SCAN": 5.91, "HISS": 5.88}, "barrier_on_the_curves_eV": {"HSE06": "over 2.5", "DD-r²SCAN": "over 2.5", "HISS": "over 2.5"}, "Marcus's_barrier_eV": {"HSE06": "over 2.5", "DD-r²SCAN": "over 2.5", "HISS": "over 2.5"}, "emitted_light_eV": {"HSE06": 4.3, "DD-r²SCAN": 4.59, "HISS": 4.45}, "its_width_at_0_K_eV": {"HSE06": 0.54, "DD-r²SCAN": 0.54, "HISS": 0.55}, "doubts_on_the_cross_section": "In HSE06 the capture releases over three times its relaxation energy, where one vibration gives far too little, and other routes usually take over. The coupling along the line is very weak, as it is where symmetry forbids it, so other vibrations, or a band just past the edge, may carry the capture. An attractive centre often captures much faster through its hydrogen-like states.", "direct_multiphonon_cross_section_at_300_K_cm²": {"HSE06": "under 1e-24", "DD-r²SCAN": "under 1e-24", "HISS": "under 1e-24"}, "in_HSE06": {"coupling_eV_per_u½Å": 0.0035, "coupling_taken_at": "Pb_Hf(+1)", "Sommerfeld_factor_at_300_K": 10.0}}, "hole_capture": {"reaction": "Pb_Hf(0) + h⁺ → Pb_Hf(+1)", "centre": "neutral", "energy_released_eV": {"HSE06": 0.2, "DD-r²SCAN": 0.67, "HISS": 0.7}, "barrier_rests_on_an_extended_curve_in": "HSE06, DD-r²SCAN and HISS", "barrier_on_the_curves_eV": {"DD-r²SCAN": 0.05, "HISS": 0.08}, "Marcus's_barrier_eV": {"HSE06": 0.18, "DD-r²SCAN": 0.06, "HISS": 0.08}, "absorbed_light_that_frees_the_carrier_eV": {"HSE06": 1.42, "DD-r²SCAN": 1.99, "HISS": 2.13}, "doubts_on_the_cross_section": "A value over 1.4e-14 cm² passes what s-wave scattering allows at 300 K, so it only shows that the capture is very fast.", "direct_multiphonon_cross_section_at_300_K_cm²": {"HSE06": 4.8e-16, "DD-r²SCAN": 2.4e-14, "HISS": 1.2e-14}, "its_range_among_the_hybrids_in_decades": 1.7, "in_HSE06": {"coupling_eV_per_u½Å": 0.068, "coupling_taken_at": "Pb_Hf(+1)", "Sommerfeld_factor_at_300_K": 1.0, "coefficient_at_300_K_cm³_per_s": 3.1e-09, "cross_section_cm²": {"150 K": 3.6e-17, "450 K": 1.5e-15}, "its_activation_energy_near_300_K_eV": 0.09}}, "agreement_between_methods": {"the_level_lies": {"in the gap's lower half": "HSE06, DD-r²SCAN and HISS"}, "the_lower_barrier_on_the_curves_is": {"the hole's": "HSE06, DD-r²SCAN and HISS"}, "the_electron's_capture_is": {"inverted": "HSE06, DD-r²SCAN and HISS"}, "the_hole's_capture_is": {"not inverted": "HSE06, DD-r²SCAN and HISS"}, "range_of_λ_among_the_hybrids_as_percent_of_its_mean": 23}, "atoms_in_HSE06": {"orbital_that_takes_the_carrier": "By Löwdin's projections at x = 0.5 and one k-point, which can make like atoms differ, it has 52% on O7 (mostly p), 9% on O9 (mostly p), 9% on O8 (mostly p) and 6% on O11 (mostly p), and 8% on the half of the atoms that is furthest from the defect.", "bonds_and_near_distances_that_change_most_Å_from_+1_to_0": ["O7–Pb1 2.368 → 2.195", "Hf2–O7 2.164 → 2.042", "Hf2–O13 2.114 → 2.231", "Hf1–O7 2.139 → 2.060", "Hf1–O10 2.091 → 2.161", "Hf1–O12 2.141 → 2.211"], "columns": "atom | place at x = 0, in Å from the defect's middle | move to x = 1, in Å | moments at x = 0 and 1, in μB | Bader charges likewise", "nearest_atoms": ["Pb1 | 0.00 0.00 0.00 | 0.00 -0.03 0.06 | 0.01 0.00 | 2.29 2.29", "O1 | 1.14 -1.63 -0.64 | 0.01 0.01 -0.05 | 0.01 0.00 | -1.27 -1.28", "O2 | 1.78 1.03 0.39 | 0.00 0.00 -0.03 | 0.00 0.00 | -1.27 -1.29", "O3 | -0.71 1.44 -1.41 | 0.01 -0.02 0.02 | 0.00 0.00 | -1.32 -1.32", "O4 | -1.53 -1.19 1.07 | -0.09 0.00 -0.03 | 0.00 0.00 | -1.34 -1.35", "O5 | -1.10 1.50 1.26 | -0.03 0.03 0.01 | 0.01 0.00 | -1.34 -1.35", "O6 | -1.19 -1.13 -1.63 | 0.00 -0.01 -0.01 | 0.00 0.00 | -1.36 -1.37", "O7 | 0.83 -0.77 2.08 | -0.08 0.04 -0.07 | 0.74 0.00 | -0.84 -1.31", "Hf1 | 2.60 0.42 2.26 | -0.12 -0.05 -0.01 | 0.00 0.00 | 2.76 2.77", "Hf2 | -0.55 -2.31 2.72 | 0.09 0.08 -0.04 | 0.00 0.00 | 2.77 2.77", "O8 | 1.24 1.78 2.96 | 0.03 0.09 -0.01 | 0.06 0.00 | -1.33 -1.36", "O9 | 1.27 -3.22 2.88 | -0.01 -0.10 0.07 | 0.09 0.00 | -1.32 -1.36", "O10 | 4.06 1.52 1.25 | -0.03 -0.03 0.01 | 0.00 0.00 | -1.40 -1.40", "O11 | 0.26 -1.59 4.57 | 0.02 0.01 0.00 | 0.02 0.00 | -1.35 -1.36", "O12 | 3.61 1.43 3.86 | -0.03 -0.02 0.00 | 0.00 0.00 | -1.40 -1.41", "O13 | -1.54 -3.78 3.87 | 0.00 0.00 0.00 | 0.00 0.00 | -1.40 -1.41"]}, "curves_in_HSE06": {"columns": "x | Q in u½Å | the cell's energy in eV above its own minimum, of Pb_Hf(+1) | of Pb_Hf(0). Brackets mark a point that the curve leaves out, as one charge's electrons are changing their state there or before it, and a dash one that wasn't obtained.", "points": ["-1.78 | -5.60 | 2.603 | 6.702", "-1.32 | -4.14 | 1.403 | 4.733", "-0.87 | -2.75 | 0.607 | 3.151", "-0.46 | -1.44 | 0.164 | 1.945", "0.00 | 0.00 | 0.000 | 0.933", "0.25 | 0.79 | 0.043 | 0.532", "0.50 | 1.57 | 0.151 | 0.240", "0.75 | 2.36 | (0.248) | 0.061", "1.00 | 3.14 | (0.251) | 0.000", "1.38 | 4.34 | (0.386) | 0.147", "1.77 | 5.55 | (0.823) | 0.610", "2.15 | 6.76 | (1.593) | 1.412", "2.54 | 7.99 | (2.762) | 2.615"]}, "host_crystal": {"primitive_cell_Å": ["5.1136 0.0000 -0.0068", "0.0000 5.1816 0.0000", "-0.8647 0.0000 5.2237"], "supercell_matrix": [[-1, 2, -1], [1, 2, 1], [2, -1, -1]], "nearest_image_Å": 12.4, "means_over_directions_in_r²SCAN": {"optical_permittivity": 4.55, "static_permittivity": 17.6, "mean_longitudinal_optical_phonon_meV": 83}, "masses_of_one_band_and_valley_in_HSE06": {"electron": {"density_of_states": 1.6, "harmonic_mean": 1.3}, "hole": {"density_of_states": 3.1, "harmonic_mean": 2.7}}}, "notes_on_the_results": {"notes_with_values_in_HSE06_unless_they_name_another_method": ["In r²SCAN a carrier spread over the cell on relaxing, so there are no values.", "With no defect, this host traps two holes in HSE06 as an O–O bond, and this level is little deeper than that, if at all. "]}, "run_times": ["HSE06 relaxation and search for lower electronic states in our DFT code, 3 runs (144 atoms): 27 to 53 s each on one H200.", "HSE06 in our DFT code: both charges' relaxations, the points of both curves, and the searches for lower electronic states (144 atoms): 251 s on one H200.", "HSE06 relaxation of the perfect supercell, and band edges in the primitive cell, in our DFT code (144 atoms): 19 s on one H200.", "HSE06 electron–phonon couplings with the band edges in our DFT code (144 atoms): 137 s on one H200.", "DD-r²SCAN in our DFT code: both charges' relaxations, the points of both curves, and the searches for lower electronic states (144 atoms): 349 s on one H200.", "DD-r²SCAN relaxation of the perfect supercell, and band edges in the primitive cell, in our DFT code (144 atoms): 17 s on one H200.", "HISS in our DFT code: both charges' relaxations, the points of both curves, and the searches for lower electronic states (144 atoms): 327 s on one H200.", "HISS relaxation of the perfect supercell, and band edges in the primitive cell, in our DFT code (144 atoms): 49 s on one H200.", "r²SCAN in our DFT code: both charges' relaxations, the points of both curves, and the searches for lower electronic states (144 atoms): 1,461 s on 32 vCPUs (Intel Xeon).", "r²SCAN relaxation of the perfect supercell, and band edges in the primitive cell, in our DFT code (144 atoms): 20 s on 32 vCPUs (AMD EPYC)."]}